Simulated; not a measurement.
{"formula": "LaGaTiO5", "space_group": "C2/c", "property": "relaxed structure and formation energy", "method": {"name": "r²SCAN", "program": "dft", "known_error": "On oxides and halides in our tests, it missed measured formation enthalpies by 0.07 eV per atom and volumes by 1% on average. Its competing phases and elements may have used one too. Put on one zero, their energies agreed within 0.13 meV per atom in nine of ten, but about one magnetic run in fifty ended in another state."}, "notes": ["A learned potential took the relaxation's first steps, and DFT finished it. No distortion of lower symmetry was looked for, except any that an order of spins or orbitals brings, so the crystal may be unstable against one.", "The hull is built from a list of measured and predicted phases of these elements, in the same method. Most of those were relaxed by a learned potential and then loosely by DFT, which in a few left the potential's cell as it was.", "In our tests the cohesive energies of 22 transition metals missed by 0.4 eV per atom on average, and a compound carries its elements' errors in proportion.", "A label such as O1 counts that element's sites, in the structure's order.", "Our list of phases has no other structure of this formula, so none was compared.", "In a wide-gap oxide of Ti, V, Nb, Ta, Mo or W, the gap in r²SCAN is typically 0 to 15% below the measured edge of absorption, by our tests."], "values": {"formation_energy_eV_per_atom": -3.124, "energy_above_hull_meV_per_atom": 30, "cohesive_energy_eV_per_atom": 6.33, "band_gap_eV": 3.35, "gap_is_direct": false, "least_direct_gap_eV": 3.43, "density_g_per_cm3": 5.47, "volume_Å3_per_atom": 12.76, "magnetic_order": "none", "dimensions_of_bonding": 3, "is_polar": false, "nearest_neighbours_Å": {"Ga–O": 1.83, "Ti–O": 1.9, "La–O": 2.41}, "neighbours": {"La": "9 O (7 at 2.41 to 2.60 and 2 at 3.25 Å) and 1 Ga at 3.22 Å [2 more O at 3.75 Å]", "Ga": "4 O (2 at 1.83 and 2 at 1.84 Å) [GaO₄ tetrahedron, angles 102 to 116°]", "Ti": "6 O (2 at 1.90, 2 at 1.99 and 2 at 2.01 Å) [TiO₆ octahedron, angles 85 to 95°]", "O1": "2 Ti at 1.90 Å (143° apart) and 1 La at 2.41 Å", "O2": "1 Ga at 1.83 Å, 1 Ti at 2.01 Å (Ga–O–Ti 125°) and 2 La at 2.48 and 2.60 Å", "O3": "1 Ga at 1.84 Å, 1 Ti at 1.99 Å (Ga–O–Ti 137°) and 2 La at 2.51 and 3.25 Å"}, "shortest_distances_of_other_pairs_Å": {"Ga–Ti": 3.4, "La–Ti": 3.51, "Ti–Ti": 3.61}, "lowest_mixture_of_other_formulas": [{"formula": "La2Ti2O7", "space_group": "P2_1", "share_of_atoms": 0.688, "formation_energy_eV_per_atom": -3.639, "structure_is_from": "the Materials Project"}, {"formula": "Ga2O3", "space_group": "C2/m", "share_of_atoms": 0.312, "formation_energy_eV_per_atom": -2.087, "structure_is_from": "the Materials Project"}], "energy_above_that_mixture_meV_per_atom": 30}, "structure": {"cell": {"a": 6.709, "b": 9.115, "c": 7.216, "beta": 112.3}, "sites": [["La", "4e", 0, 0.3304, 0.25], ["Ga", "4e", 0, 0.6842, 0.25], ["Ti", "4a", 0, 0, 0], ["O", "4e", 0, 0.0655, 0.25], ["O", "8f", 0.1034, 0.2029, 0.5965], ["O", "8f", 0.1937, 0.4435, 0.9256]], "relaxed_in": "r²SCAN", "before_relaxation": {"source": "a calculated one from the Alexandria database", "space_group": "C2/c", "cell": {"a": 6.807, "b": 9.175, "c": 7.316, "beta": 113.1}, "sites": [["La", "4e", 0, 0.328, 0.25], ["Ga", "4e", 0, 0.6832, 0.25], ["Ti", "4a", 0, 0, 0], ["O", "4e", 0, 0.065, 0.25], ["O", "8f", 0.1021, 0.2049, 0.5955], ["O", "8f", 0.1944, 0.4474, 0.9219]]}}, "notes_on_the_results": {"notes": ["Through its 9 O, La shares edges with 4 La, 3 Ga and 4 Ti, and corners with 2 Ga and 2 Ti. Through its 4 O, Ga shares edges with 3 La, and corners with 2 La and 4 Ti. Through its 6 O, Ti shares edges with 4 La, and corners with 2 La, 4 Ga and 2 Ti (Ti–O–Ti 143°).", "The formation energy is relative to double hcp La, α-Ga, ω-Ti (lower in r²SCAN than its usual form) and O₂ molecules.", "No moments survive from a start with parallel spins.", "The band gap is indirect, from a point near k = (0.3, 0.02, −0.23) to Γ. At their nearest, the two edges' k-points lie 0.30 Å⁻¹ apart. The least direct gap lies at a point near k = (0, 0.1, 0). Here k is in the reciprocal axes of the conventional cell."]}, "run_times": {"relaxation_and_ground_state": ["The learned potential PET-MAD, first guess at the structure, which DFT may not use (16 atoms): 15 s on 4 vCPUs (AMD EPYC).", "r²SCAN single point (16 atoms, 48 k-points, spin-polarised): 13 s on 4 vCPUs (AMD EPYC).", "r²SCAN single point (16 atoms, 192 k-points): 10 s on 16 vCPUs (AMD EPYC).", "r²SCAN relaxation (16 atoms, 48 k-points, 4 steps): 9 s on 16 vCPUs (AMD EPYC).", "r²SCAN single point with band energies (16 atoms, 48 k-points, bands at 117 k-points): 10 s on 16 vCPUs (AMD EPYC).", "r²SCAN single point with band energies, 2 runs (16 atoms, 48 k-points): 14 s (bands at 21 k-points) and 14 s (bands at 30 k-points) on 4 vCPUs (AMD EPYC).", "Together these used 11 vCPU-minutes."]}}